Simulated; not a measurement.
{"formula": "Sr3LaAl3TaO12", "space_group": "Cmmm", "property": "relaxed structure and formation energy", "method": {"name": "r²SCAN", "program": "dft", "known_error": "On oxides and halides in our tests, it missed measured formation enthalpies by 0.07 eV per atom and volumes by 1% on average. Its competing phases and elements may have used any of our builds. Put on one zero, their energies agreed within 0.13 meV per atom in nine of ten, but about one magnetic run in fifty ended in another state."}, "notes": ["A learned potential took the relaxation's first steps, and DFT finished it. No distortion of lower symmetry was looked for, except any that an order of spins or orbitals brings, so the crystal may be unstable against one.", "The values with spin–orbit coupling rest on a further run, with no atom moved and the spins started along c. All the others leave it out.", "The hull is built from a list of measured and predicted phases of these elements, in the same method. Most of those were relaxed by a learned potential and then loosely by DFT, which in a few left the potential's cell as it was.", "In our tests the cohesive energies of 22 transition metals missed by 0.4 eV per atom on average, and a compound carries its elements' errors in proportion.", "The states at the Fermi level are averaged over about 0.1 eV.", "A label such as Sr1 counts that element's sites, in the structure's order.", "The relaxed crystal is itself among the listed phases, one from the Materials Project.", "Without a U, r²SCAN can turn an insulating oxide or halide with moments into a metal.", "r²SCAN can give a metal moments that are too large, or that the real one lacks, and can choose the wrong order."], "caution": "Some of these results are doubtful; see the notes after them.", "structure": {"cell": {"a": 10.851, "b": 10.9, "c": 7.723}, "sites": [["Sr", "4k", 0, 0, 0.2358], ["Sr", "8m", 0.25, 0.25, 0.2366], ["La", "4l", 0, 0.5, 0.2377], ["Al", "4g", 0.2485, 0, 0], ["Al", "4h", 0.2507, 0, 0.5], ["Al", "4i", 0, 0.2477, 0], ["Ta", "4j", 0, 0.2463, 0.5], ["O", "8n", 0, 0.2529, 0.2446], ["O", "8o", 0.2559, 0, 0.2495], ["O", "8p", 0.1209, 0.3781, 0], ["O", "8p", 0.1257, 0.1257, 0], ["O", "8q", 0.1244, 0.3795, 0.5], ["O", "8q", 0.1287, 0.1226, 0.5]], "relaxed_in": "r²SCAN", "before_relaxation": {"source": "a calculated one from the Materials Project", "space_group": "Cmmm", "cell": {"a": 10.932, "b": 10.992, "c": 7.802}, "sites": [["Sr", "4k", 0, 0, 0.2378], ["Sr", "8m", 0.25, 0.25, 0.2384], ["La", "4l", 0, 0.5, 0.2365], ["Al", "4g", 0.2474, 0, 0], ["Al", "4h", 0.2503, 0, 0.5], ["Al", "4i", 0, 0.2476, 0], ["Ta", "4j", 0, 0.2474, 0.5], ["O", "8n", 0, 0.2539, 0.2447], ["O", "8o", 0.2552, 0, 0.25], ["O", "8p", 0.1206, 0.3786, 0], ["O", "8p", 0.1249, 0.1255, 0], ["O", "8q", 0.1245, 0.3799, 0.5], ["O", "8q", 0.1283, 0.1226, 0.5]]}}, "values": {"formation_energy_eV_per_atom": -3.288, "energy_above_hull_meV_per_atom": 41, "cohesive_energy_eV_per_atom": 6.39, "band_gap_eV": 0.0, "states_at_fermi_level_per_eV_per_atom": 0.27, "unenhanced_sommerfeld_coefficient_mJ_per_K2_per_mol_of_atoms": 0.64, "density_g_per_cm3": 6.22, "volume_Å3_per_atom": 11.42, "magnetic_order": "ferromagnetic", "kind_of_order_is_decided_in_this_method": false, "net_moment_μB_per_formula_unit": 0.9, "formation_energy_with_spin_orbit_eV_per_atom": -3.288, "band_gap_with_spin_orbit_eV": 0.0, "states_at_fermi_level_with_spin_orbit_per_eV_per_atom": 0.27, "dimensions_of_bonding": 3, "is_polar": false, "nearest_neighbours_Å": {"Al–O": 1.88, "Ta–O": 1.94, "La–O": 2.62, "Sr–O": 2.64}, "neighbours": {"Sr1 and Sr2": "12 O at 2.64 to 2.83 Å [SrO₁₂ cuboctahedron]", "La": "12 O at 2.62 to 2.77 Å [LaO₁₂ cuboctahedron]", "Al1 and Al3": "6 O at 1.89 to 1.94 Å [AlO₆ octahedron, angles 85 to 92°]", "Al2": "6 O (2 at 1.88, 2 at 1.89 and 2 at 1.94 Å) [AlO₆ octahedron]", "Ta": "6 O (2 at 1.94, 2 at 1.97 and 2 at 1.98 Å) [TaO₆ octahedron, angles 86 to 92°]", "O1": "1 Al at 1.89 Å, 1 Ta at 1.97 Å (Al–O–Ta 176°), 1 La at 2.69 Å and 3 Sr (2 at 2.71 and 1 at 2.76 Å)", "O2": "2 Al at 1.93 and 1.94 Å (176° apart), 1 La at 2.65 Å and 3 Sr (2 at 2.73 and 1 at 2.78 Å)", "O3": "2 Al at 1.93 and 1.94 Å (176° apart), 2 La at 2.62 Å and 2 Sr at 2.69 Å", "O4": "2 Al at 1.90 and 1.91 Å (178° apart) and 4 Sr (2 at 2.64 and 2 at 2.66 Å)", "O5": "1 Al at 1.89 Å, 1 Ta at 1.98 Å (Al–O–Ta 177°), 2 La at 2.77 Å and 2 Sr at 2.83 Å", "O6": "1 Al at 1.88 Å, 1 Ta at 1.94 Å (Al–O–Ta 179°) and 4 Sr (2 at 2.79 and 2 at 2.81 Å)"}, "shortest_distances_of_other_pairs_Å": {"Sr–Al": 3.25, "La–Al": 3.29, "Sr–Ta": 3.37, "La–Ta": 3.43, "Sr–Sr": 3.64, "La–La": 3.67, "Al–Al": 3.82, "Al–Ta": 3.82, "Sr–La": 3.85}, "lowest_mixture_of_other_formulas": [{"formula": "Sr2AlTaO6", "space_group": "Fm-3m", "share_of_atoms": 0.5, "formation_energy_eV_per_atom": -3.372, "structure_is_from": "the Materials Project"}, {"formula": "LaAlO3", "space_group": "R-3c", "share_of_atoms": 0.25, "formation_energy_eV_per_atom": -3.617, "structure_is_from": "the Materials Project"}, {"formula": "SrAl2O4", "space_group": "P2_1", "share_of_atoms": 0.175, "formation_energy_eV_per_atom": -3.323, "structure_is_from": "the Materials Project"}, {"formula": "SrO2", "space_group": "C2/c", "share_of_atoms": 0.075, "formation_energy_eV_per_atom": -2.097, "structure_is_from": "OQMD"}], "energy_above_that_mixture_meV_per_atom": 41}, "notes_on_the_results": {"notes": ["Through its 12 O, Sr1 shares faces with 6 Sr, 6 Al and 2 Ta, and corners with 8 Sr and 4 La. Through its 12 O, Sr2 shares faces with 4 Sr, 2 La, 6 Al and 2 Ta, and corners with 8 Sr and 4 La. Through its 12 O, La shares faces with 4 Sr, 2 La, 6 Al and 2 Ta, and corners with 12 Sr. Through its 6 O, Al1 shares faces with 6 Sr and 2 La, and corners with 6 Al (Al–O–Al 176 to 178°). Through its 6 O, Al2 shares faces with 6 Sr and 2 La, and corners with 2 Al (Al–O–Al 176°) and 4 Ta. Through its 6 O, Al3 shares faces with 6 Sr and 2 La, and corners with 4 Al (Al–O–Al 176 to 178°) and 2 Ta. Through its 6 O, Ta shares faces with 6 Sr and 2 La, and corners with 6 Al.", "The formation energy is relative to fcc Sr (ferromagnetic in r²SCAN, unlike the real metal; the moments lower that metal by about 8 meV per Sr atom), double hcp La, fcc Al, bcc Ta and O₂ molecules.", "The SrO₂ in the mixture lies 9 meV per atom below a measured form, which is in space group I4/mmm (COD 1010114).", "Learned potentials relaxed some other structures of this formula and put them higher, and DFT didn't calculate them, so one may still be lower. The nearest is in space group Amm2, and is estimated to lie about 10 meV per atom higher.", "The magnetic order is undecided, since the lowest states are too close to rank with confidence.", "Its Fermi level lies about 0.4 eV below a gap of about 3.8 eV, with 2 holes between them for every 40 atoms. A functional without exact exchange, or a high symmetry, can spread out a carrier that the real crystal traps."]}, "run_times": {"relaxation_and_ground_state": ["The learned potential PET-MAD, first guess at the structure, which DFT may not use (40 atoms): 21 s on 4 vCPUs (AMD EPYC).", "r²SCAN single point, 18 runs: from 9 s (40 atoms, 48 k-points, light settings) to 85 s (40 atoms, 200 k-points, spin-polarised) on 16 vCPUs (AMD EPYC), summing to 7.2 min.", "r²SCAN relaxation, 2 runs (40 atoms, 96 k-points): 21 s (4 steps) and 61 s (spin-polarised, 6 steps) on 16 vCPUs (AMD EPYC).", "r²SCAN single point with band energies, 2 runs (40 atoms, 200 k-points, spin-polarised): 44 s (bands at 4 k-points) and 92 s (bands at 88 k-points) on 16 vCPUs (AMD EPYC).", "r²SCAN single point with density of states (40 atoms, 48 k-points, 384-point k-mesh for the density of states, spin-polarised): 51 s on 16 vCPUs (AMD EPYC).", "r²SCAN+SOC single point with density of states (40 atoms, 48 k-points, 384-point k-mesh for the density of states): 2.8 min on 16 vCPUs (AMD EPYC).", "Together these used 3.9 vCPU-hours."]}}